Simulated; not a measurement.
{"formula": "K3LaCe2S6", "space_group": "C2/m", "property": "band gap", "method": {"name": "HSE06, without phonons or spin–orbit coupling", "program": "dft", "known_error": "We have no test on such magnets, and in our tests on 44 magnetic insulators of 3d metals HSE06 missed the measured gap by 0.7 eV on average."}, "notes": ["The least direct gap is taken within one spin.", "Coordinates of k are in the reciprocal axes of the conventional cell.", "The remaining notes are on the crystal's structure and ground state.", "r²SCAN leaves the 4f electron of trivalent Ce at the Fermi level, which can make an insulator a metal. A partly filled 4f shell has several states in r²SCAN, and a calculation can end in one that is up to 0.1 eV per atom above the lowest.", "r²SCAN+rVV10 can choose the wrong magnetic order, or give one to a crystal that really has none."], "caution": "The crystal's structure or ground state is in some doubt; see the notes after the results.", "values": {"band_gap_eV": 2.98, "gap_type": "indirect, but nearly direct", "valence_top_at": "zone-boundary point k = (0, 0, 0.5)", "conduction_bottom_at": "zone-boundary point k = (0, 1, 0)", "least_direct_gap_eV": 3.0, "least_direct_gap_at": "zone-boundary point k = (0, 1, 0)"}, "structure": {"cell": {"a": 7.338, "b": 12.71, "c": 7.654, "beta": 108.64}, "sites": [["K", "2a", 0, 0, 0], ["K", "4g", 0, 0.3334, 0], ["La", "2d", 0, 0.5, 0.5], ["Ce", "4h", 0, 0.1667, 0.5], ["S", "4i", 0.2341, 0, 0.711], ["S", "8j", 0.2384, 0.3319, 0.7108]], "relaxed_in": "r²SCAN+rVV10", "starting_structure": "a calculated one from the Alexandria database"}, "ground_state": {"method": "r²SCAN+rVV10", "program": "dft", "energy_above_hull_meV_per_atom": 0, "band_gap_eV": 0.82, "magnetic_order": "ferromagnetic", "kind_of_order_is_decided_in_this_method": false}, "notes_on_the_results": {"notes": ["Both edges belong to the majority spin.", "The remaining notes are on the crystal's structure and ground state.", "The magnetic order is undecided, since the lowest states are too close to rank with confidence.", "The gap depends on the order: in r²SCAN+rVV10 and on the same k-points, another state, with opposed spins and no net moment, has a gap that is 0.11 eV wider."]}, "run_times": {"this_property": ["HSE06 single point with band energies (12 atoms, 3×3×3 k-mesh, bands at 6 k-points, spin-polarised): 5.0 min on 16 vCPUs (Intel Xeon)."]}}